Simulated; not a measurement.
{"formula": "LiBa2IO6", "space_group": "Fm-3m", "property": "effective masses", "method": {"name": "r²SCAN without spin–orbit coupling or phonons, as the bare bands' conductivity masses, averaged over each edge's carriers at 300 K", "program": "The DFT code and BoltzTraP2 26.3.1", "known_error": "In our tests against HSE06 with spin–orbit coupling, r²SCAN's mean masses were 8% off for the electrons of 12 semiconductors and 13% off for the holes of nine, which were mostly too light."}, "notes": ["The distance to the next band is the least at one k-point, among the states within 0.1 eV of the edge.", "The remaining notes are on the crystal's structure and ground state.", "The gap in r²SCAN is typically 20 to 30% too narrow, by our tests."], "structure": {"cell": {"a": 8.199}, "sites": [["Li", "4a", 0, 0, 0], ["Ba", "8c", 0.25, 0.25, 0.25], ["I", "4b", 0.5, 0.5, 0.5], ["O", "24e", 0.2696, 0, 0]], "relaxed_in": "r²SCAN", "starting_structure": "a calculated one from the Materials Project"}, "values": {"electron_mass_mₑ": 0.64, "electron_density_of_states_mass_mₑ": 0.62, "effective_density_of_conduction_states_at_300_K_per_cm3": 1.2e+19, "conduction_bottom_at": "Γ", "distance_to_the_next_conduction_band_eV": 2.7, "hole_mass_mₑ": 2.6, "hole_density_of_states_mass_mₑ": 8.2, "effective_density_of_valence_states_at_300_K_per_cm3": 5.9e+20, "valence_top_at": "Γ", "distance_to_the_next_valence_band_eV": 0.0}, "ground_state": {"method": "r²SCAN", "program": "dft", "energy_above_hull_meV_per_atom": 0, "magnetic_order": "none"}, "notes_on_the_results": {"notes": ["Three bands meet at the valence top, to within 5 meV."]}, "run_times": {"this_property": ["r²SCAN single point with band energies, 3 runs (10 atoms, 4×4×4 k-mesh): from 7 s (bands at 20 k-points) to 14 s (bands at 116 k-points) on 4 vCPUs (AMD EPYC), summing to 35 s.", "r²SCAN single point with band energies, 2 runs (10 atoms, 4×4×4 k-mesh, bands at 320 k-points): 5 to 8 s each on 16 vCPUs (AMD EPYC).", "BoltzTraP2, band interpolation and Boltzmann transport (10 atoms, 4 bands, 220 irreducible k-points): 5 s on 4 vCPUs (Intel Xeon).", "Together these used 6.1 vCPU-minutes."]}}